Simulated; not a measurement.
{"title": "HF breaking the last Si–Si back bond of (*Si)SiF₃, with a second HF as the proton's relay, on Si(110), with one H on each top Si atom (after 2 HF)", "sort": "cleavage of the last back bond", "process": "chemical etching, by neutral molecules or atoms in a vacuum, with no ions, light or solvent", "equation": "(*Si)SiF₃ + HF(g) + HF(g) → *SiH + HF(g) + SiF₄(g)", "notation": "A star marks an atom that is bound to the rest of the solid, a dot a dangling bond, and (g) one molecule or atom in the gas.", "surface": "Si(110), with one H on each top Si atom. On the reacting Si atom, F took the place of H. The surface had already been through (*Si)(*SiH)₂SiF + HF(g) → (*Si)(*SiH)SiF₂ + *SiH₂. Then came (*Si)(*SiH)SiF₂ + HF(g) → (*Si)SiF₃ + *SiH₂. Each earlier step gave the lowest such product that a search found, whatever its barrier.", "molecules": ["HF, hydrogen fluoride"], "series": [{"series": "A molecule breaks one of a surface atom's bonds (the etchant: HF; the surface: Si(110), with one H on each top Si atom; the site: 1; the bond: to *Si (a back bond); the atom's end groups: F₃; the atom's bonds to the solid: 1; the earlier steps: 2 × HF)", "what_changes": "the proton's relay", "here": "HF"}, {"series": "A molecule breaks one of a surface atom's bonds (the etchant: HF; the proton's relay: HF; the atom's end groups: F₃; the atom's bonds to the solid: 1; the earlier steps: 2 × HF; the kind of bond: one to the solid)", "what_changes": "the surface and its site", "here": "Si(110), with one H on each top Si atom; site 1; (*Si)SiF₃; bond to *Si (a back bond)"}, {"series": "A molecule breaks one of a surface atom's bonds (the etchant: HF; the proton's relay: HF; the surface: Si(110), with one H on each top Si atom; the site: 1; the atom's end groups at first: F; the kind of bond: one to the solid; the earlier steps' gas: HF)", "what_changes": "the number of earlier steps on that atom, and where an atom has unlike bonds the one that breaks", "here": "2, (*Si)SiF₃, bond to *Si (a back bond)"}], "method": {"slab": "The slab was cut from the bulk crystal, with 5 atomic layers and an H-capped back. The lowest layer and its H are held. For this record DFT relaxed all but the 24 held atoms of the slab's 88 (Si₆₀H₂₅F₃), in a periodic cell of 11.53 by 10.87 Å at 90° (1.25 nm²) that is 27.5 Å high. The cell's sides and the held atoms' places were set beforehand, with our DFT code, another plane-wave PAW code.", "dft": "Plane-wave PAW DFT in VASP 6.6.1, with a cutoff of 500 eV, a 2×2 mesh of k-points shifted from Γ by 0.5 and 0.5 of a step, Gaussian smearing of 0.01 eV and a dipole correction. Each gas is one molecule in a box, at the same cutoff. The PAW datasets are VASP's F_GW_new, H_GW and Si, whose projectors are applied in real space on slabs. Structures were converged on r²SCAN+rVV10's own forces, to 0.03 eV/Å unless a doubt says otherwise, by our optimiser, in which a learned potential only chooses the next point. Each energy is then a single point from a fresh start, with its total moment held at a whole number. Where a closed shell on a slab had orbitals that polarise easily, or a narrow gap, a start with opposed moments was tried too, and a triplet if that won, if the gap was narrow or, in r²SCAN+rVV10, if one atom had filled and empty levels close together. A molecule with a small gap was tried at other total moments. Other methods began from r²SCAN+rVV10's moments, and on a slab kept an open shell's total. The lowest state is given, and that search can miss a lower one. The values in HSE06-D3(BJ), rev-vdW-DF2 and RPBE are such single points on r²SCAN+rVV10's structures, and not those methods' own minima or saddles. RPBE has no dispersion term, so can put a state that dispersion binds, as it does a large adsorbed molecule, far too high. Short launches in RPBE start each run, seed its spins, and print the charges of r²SCAN+rVV10's orbitals, which they then hold still. Their energies and forces, of which VASP can warn, aren't used. HSE06's exact exchange is on VASP's coarser grid (PRECFOCK = Fast), which by an estimate puts about 1% of such cases off by 0.02 to 0.05 eV, or over 10% of a small value.", "search": "Paths were searched with the potential PET-MAD (PET-MAD-S 1.6, learned from r²SCAN without spin), with D3(BJ) added. From 1 choice of reacting atoms it relaxed 156 poses with the bonds half made, tried to climb from 6 of them to saddles, and drove the bonds from 16 other starts, and found 16 paths, repeats included. 2 of the lowest paths were then tried in DFT. The record gives one that runs downhill from the gas if there is one, and otherwise the lowest, preferring those without side reactions. Each saddle has a negative curvature in DFT, and was followed down on both sides. A lower path, or another reaction altogether, may exist. Any barrier between the gas and the path's start wasn't searched for in DFT. Beside those counts, a second search from 26 new starts, with another learned potential, offered DFT no further path. The lowest product was also sought by a second search, from new starts.", "clusters": "A value “on a cluster” is the slab's in HSE06-D3(BJ), plus the named method's less HSE06-D3(BJ)'s on H11F5Si5, which is cut from each structure around the reacting atoms, with H on its 9 cut bonds. A gas is its own cluster. Those runs are PySCF's, all-electron and scalar-relativistic (X2C), with density fitting and no counterpoise correction. The functionals are in x2c-TZVPPall with added diffuse functions, and the VV10 and rVV10 terms are evaluated on densities that were converged without them. CCSD(T) is on restricted Hartree–Fock orbitals in x2c-TZVPPall, with a frozen core, and without the empty natural orbitals that MP2 and HSE06 hardly fill. MP2 adds those orbitals and the step to x2c-QZVPPall with diffuse functions, without extrapolating. Whatever the cluster leaves out, such as most of a molecule's binding by dispersion, stays the hybrid's. As a test of the cut, the change from r²SCAN+rVV10 to HSE06-D3(BJ) in the barrier differs by 0.05 eV between cluster and slab, or 3% of that value. In six steps of deposition, ωB97M-V's values on a cluster lay a mean 0.07 eV (6%) from its values on the whole slab in our DFT code, mostly binding more, and 0.19 eV (25%) for one adsorption.", "zero_point_terms": "They are harmonic, from the vibrations of 12 atoms at and around the reacting bonds, with all the others held. DFT's are from central differences of 0.03 Å, which soften the turning of an X–H, so that a free H₂'s or HF's reads up to about 200i cm⁻¹. "}, "known_errors": ["Where 17 saddles from the same search were set against experiments, mostly for small molecules on silicon and metals, r²SCAN+rVV10's energy from the gas was off by 0.38 eV on average (70% of their mean size), and too low in 16. Against seven measured activation energies of eliminations from silanes, halodisilanes and germanes in the gas, r²SCAN+rVV10 with zero-point terms was off by 0.18 eV on average (8%), and missed our mark on the changes between like reactions (0.28 eV off, or about 100% of their mean size). On those molecules ωB97M-V (7%) and CCSD(T) (5%) met our marks. The highest step of one atom's removal didn't predict the measured activation energies of eight whole etches of Si and SiO₂, and missed our mark. Three of those, all by halogens or their atoms, had a stage for which no path to a stable product was found, and the other five were off by 0.8 eV on average (about 80%). These checks, and any counts of repeated searches, are from calculations in our DFT code, another code. The quickest 26 of 28 steps that were searched afresh in both codes had the same sort of outcome, though in one a search found only a part of the path. Their r²SCAN+rVV10 barriers and other energies differed by a mean 0.018 eV (under 2%), and by at most 0.05 eV but for two reaction energies (0.13 and 0.28 eV), whose searches probably found different products. The other 2 weren't compared.", "In a random 44 steps with a whole barrier, a harder search from another seed moved that by a mean 0.04 eV (3%), and lowered no highest saddle by over 0.05 eV, but in two it found only a barrier 0.3 or 0.5 eV (5 or 48%) higher. Of eight with a partial or stray path, it lowered one by 1.05 eV (75% of those barriers' mean). Of 11 with no barrier, it gave a saddle in one. ", "Energies are electronic ones, extrapolated to no smearing, with no zero-point, thermal or entropy terms and no spin–orbit coupling. They hold for this slab and coverage, and the slab's size wasn't varied for this case.", "A surface that earlier steps prepared may not be in its lowest form. ", "The earlier steps leave the group in a pit, where its neighbours' new atoms can press on it, and its leaving relieves that strain. "], "reacting_bonds": {"mechanism_searched": "The reacting Si atom gains F, and the Si atom from which it parts gains H. The proton goes by way of a second HF, which takes it and gives up one of its own.", "site_and_mechanism": "by a relay", "bonds_to_form": ["Si49–F89", "F91–H90", "Si46–H92"], "bonds_to_break": ["F89–H90", "F91–H92", "Si49–Si46"]}, "outcome": "Two saddles were found on the path. On its path the second molecule reacts by itself, and relays no proton, and the first only takes its place afterwards.", "values": [{"quantity": "barrier", "definition": "The energy of saddle 1 less that of the adsorbed complex. It's the path's largest rise from a minimum to a later saddle. The path itself starts 0.07 eV above the latter, and no barrier between those two was calculated.", "eV": {"r²SCAN+rVV10": 1.84, "CCSD(T) on a cluster": 2.16, "HSE06-D3(BJ)": 2.01, "rev-vdW-DF2": 1.84, "RPBE": 2.04, "ωB97M-V on a cluster": 2.04}, "agreement": "The slab's 3 methods with dispersion span 0.17 eV, or 9% of r²SCAN+rVV10's value.", "zero_point_term_to_add_eV": {"r²SCAN+rVV10": -0.18}}, {"quantity": "saddle's energy from the gas", "definition": "The energy of saddle 1 less that of the reactants apart. It's negative where the saddle lies below the gas's level.", "eV": {"r²SCAN+rVV10": 1.18, "CCSD(T) on a cluster": 1.64, "HSE06-D3(BJ)": 1.44, "rev-vdW-DF2": 1.25, "RPBE": 1.84, "ωB97M-V on a cluster": 1.49}, "agreement": "The slab's 3 methods with dispersion agree on the sign, and span 0.26 eV, or 22% of r²SCAN+rVV10's value. RPBE, without dispersion, has the same sign as r²SCAN+rVV10.", "zero_point_term_to_add_eV": {"r²SCAN+rVV10": -0.04}}, {"quantity": "reverse barrier", "definition": "The energy of saddle 1 less that of intermediate 1. It's the largest such rise on the way back from the path's end.", "eV": {"r²SCAN+rVV10": 4.29, "CCSD(T) on a cluster": 4.75, "HSE06-D3(BJ)": 4.29, "rev-vdW-DF2": 4.12, "RPBE": 4.96, "ωB97M-V on a cluster": 4.56}, "agreement": "The slab's 3 methods with dispersion span 0.17 eV, or 4% of r²SCAN+rVV10's value.", "zero_point_term_to_add_eV": {"r²SCAN+rVV10": -0.12}}, {"quantity": "adsorption energy", "definition": "The energy of the adsorbed complex less that of the reactants apart. It's negative where the gas binds, before it reacts. Only places near the reacting sites were searched.", "eV": {"r²SCAN+rVV10": -0.66, "CCSD(T) on a cluster": -0.53, "HSE06-D3(BJ)": -0.57, "rev-vdW-DF2": -0.59, "RPBE": -0.21, "ωB97M-V on a cluster": -0.55}, "agreement": "The slab's 3 methods with dispersion agree on the sign, and span 0.09 eV, or 14% of r²SCAN+rVV10's value. RPBE, without dispersion, has the same sign as r²SCAN+rVV10.", "zero_point_term_to_add_eV": {"r²SCAN+rVV10": 0.14}}, {"quantity": "reaction energy", "definition": "The energy of the products apart less that of the reactants apart. It's negative where the step releases energy. The surface after was relaxed from this path's end, and may not be in its lowest form.", "eV": {"r²SCAN+rVV10": -2.6, "CCSD(T) on a cluster": -2.66, "HSE06-D3(BJ)": -2.38, "rev-vdW-DF2": -2.44, "RPBE": -3.29, "ωB97M-V on a cluster": -2.6}, "agreement": "The slab's 3 methods with dispersion agree on the sign, and span 0.22 eV, or 8% of r²SCAN+rVV10's value. RPBE, without dispersion, has the same sign as r²SCAN+rVV10.", "zero_point_term_to_add_eV": {"r²SCAN+rVV10": 0.02}}, {"quantity": "reaction energy before anything leaves", "definition": "The energy of the path's end less that of the reactants apart.", "eV": {"r²SCAN+rVV10": -3.09, "CCSD(T) on a cluster": -3.09, "HSE06-D3(BJ)": -2.83, "rev-vdW-DF2": -2.84, "RPBE": -3.13, "ωB97M-V on a cluster": -3.05}, "agreement": "The slab's 3 methods with dispersion agree on the sign, and span 0.26 eV, or 8% of r²SCAN+rVV10's value. RPBE, without dispersion, has the same sign as r²SCAN+rVV10.", "zero_point_term_to_add_eV": {"r²SCAN+rVV10": 0.08}}, {"quantity": "desorption energy of what leaves", "definition": "The energy of the products apart less that of the path's end. It includes the surface's relaxation afterwards, and no barrier to it was searched for.", "eV": {"r²SCAN+rVV10": 0.5, "CCSD(T) on a cluster": 0.42, "HSE06-D3(BJ)": 0.45, "rev-vdW-DF2": 0.4, "RPBE": -0.16, "ωB97M-V on a cluster": 0.46}, "agreement": "The slab's 3 methods with dispersion agree on the sign, and span 0.10 eV, or 20% of r²SCAN+rVV10's value. RPBE, without dispersion, has the opposite sign to r²SCAN+rVV10.", "zero_point_term_to_add_eV": {"r²SCAN+rVV10": -0.06}}], "rate_constants": {"about": "log₁₀ of rates in s⁻¹ over one saddle at one site, by harmonic transition-state theory. Each takes its method's energies, and r²SCAN+rVV10's quantum vibrations of the atoms that the zero-point terms cover, with those under 50 cm⁻¹ raised to that. The spread is that of the methods with dispersion. It isn't the whole error, since tunnelling, other paths, anharmonic motion and the other atoms' entropy are left out. None is given where a barrier is too low for the theory, or from a molecule that the method binds by under 3kT. They haven't been checked against measurements, and aren't rates of growth or etching.", "tables": [{"of": "From the adsorbed complex over saddle 1. The molecule can desorb instead, so this doesn't rank gases by how readily they react.", "rates": [{"celsius": 25, "log10_per_second": {"r²SCAN+rVV10": -15.4, "CCSD(T) on a cluster": -20.8, "HSE06-D3(BJ)": -18.3, "rev-vdW-DF2": -15.4, "RPBE": null, "ωB97M-V on a cluster": -18.8}, "spread_in_decades": 5.4}, {"celsius": 250, "log10_per_second": {"r²SCAN+rVV10": -3.1, "CCSD(T) on a cluster": -6.2, "HSE06-D3(BJ)": -4.7, "rev-vdW-DF2": -3.1, "RPBE": null, "ωB97M-V on a cluster": -5.0}, "spread_in_decades": 3.1}, {"celsius": 600, "log10_per_second": {"r²SCAN+rVV10": 3.5, "CCSD(T) on a cluster": 1.7, "HSE06-D3(BJ)": 2.6, "rev-vdW-DF2": 3.6, "RPBE": null, "ωB97M-V on a cluster": 2.4}, "spread_in_decades": 1.9}]}, {"of": "Backwards from intermediate 1 over saddle 1. The molecule can desorb instead, so this doesn't rank gases by how readily they react.", "rates": [{"celsius": 25, "log10_per_second": {"r²SCAN+rVV10": -58.2, "CCSD(T) on a cluster": -66.0, "HSE06-D3(BJ)": -58.3, "rev-vdW-DF2": -55.3, "RPBE": null, "ωB97M-V on a cluster": -62.9}, "spread_in_decades": 10.7}, {"celsius": 250, "log10_per_second": {"r²SCAN+rVV10": -27.7, "CCSD(T) on a cluster": -32.2, "HSE06-D3(BJ)": -27.7, "rev-vdW-DF2": -26.1, "RPBE": null, "ωB97M-V on a cluster": -30.4}, "spread_in_decades": 6.1}, {"celsius": 600, "log10_per_second": {"r²SCAN+rVV10": -11.4, "CCSD(T) on a cluster": -14.1, "HSE06-D3(BJ)": -11.4, "rev-vdW-DF2": -10.4, "RPBE": null, "ωB97M-V on a cluster": -13.0}, "spread_in_decades": 3.7}]}]}, "notes": ["Where two minima follow each other on the path, the saddle between them wasn't located. They can differ in conformation or in bonding.", "A separate search over sites and conformers found no product of this equation alone that lies more than 0.05 eV below this path's."], "states": {"about": "All of these are r²SCAN+rVV10's, unless a key names another method. An atom's number is its place in the cell, and a bonded neighbour is any atom within about 1.3 times the sum of the covalent radii, which at a saddle can be a mere contact. Energies count from the surface before the step, with any arriving gas far away. An imaginary wavenumber is from DFT's curvature along a direction that the optimiser's model gave, so its size is roughly a lower limit. Stiff vibrations are the harmonic ones above 1300 cm⁻¹, of the atoms around the reacting bonds alone. A slab's gap and edges are those of the whole thin slab at its k-points, surface states and underside included, so they aren't the material's own. Those points omit Γ, so they can overstate even the slab's gap, and serve only to compare states. Where a molecule has no bound empty level, its LUMO is a state of its box. The dipole is the whole cell's, and is positive where its positive end is on top. Bader's charges are left out where their basins were doubtful, and on a slab with covalent bonds between like atoms, where their signs can mislead. Hirshfeld's are on another scale, and are usually several times smaller. ", "in_order": [{"state": "the surface before the step", "is": "a minimum", "lengths_Å": {"Si49–Si46": 2.41}, "bonded_neighbours_Å": {"Si46": "Si37 2.35, Si39 2.36, Si49 2.41, Si28 2.45", "Si49": "F85 1.59, F87 1.59, F84 1.59, Si46 2.41"}, "hirshfeld_charges_e": {"Si46": 0.02, "Si49": 0.47}, "gap_eV": {"r²SCAN+rVV10": 2.06, "HSE06-D3(BJ)": 2.5}, "band_edges_from_the_vacuum_eV": {"r²SCAN+rVV10": {"highest_filled": -5.54, "lowest_empty": -3.48}, "HSE06-D3(BJ)": {"highest_filled": -5.8, "lowest_empty": -3.3}}, "dipole_e_Å": -0.18}, {"state": "the first arriving gas", "is": "a molecule of HF", "lengths_Å": {"F89–H90": 0.92}, "stiff_vibrations_per_cm": [4055], "bonded_neighbours_Å": {"F89": "H90 0.92", "H90": "F89 0.92"}, "hirshfeld_charges_e": {"F89": -0.22, "H90": 0.22}, "homo_lumo_gap_eV": {"r²SCAN+rVV10": 9.72, "HSE06-D3(BJ)": 10.73}}, {"state": "the second arriving gas", "is": "a molecule of HF", "lengths_Å": {"F91–H92": 0.92}, "stiff_vibrations_per_cm": [4055], "bonded_neighbours_Å": {"F91": "H92 0.92", "H92": "F91 0.92"}, "hirshfeld_charges_e": {"F91": -0.22, "H92": 0.22}, "homo_lumo_gap_eV": {"r²SCAN+rVV10": 9.72, "HSE06-D3(BJ)": 10.73}}, {"state": "the adsorbed complex", "is": "a minimum off the path, the lowest that was found with the gas whole, which may lie at another site", "energy_eV": -0.66, "lengths_Å": {"F91–H90": 1.68, "F89–H90": 0.94, "F91–H92": 0.94, "H92–F87": 1.69, "F91–F87": 2.62}, "stiff_vibrations_per_cm": [3652, 3745], "bonded_neighbours_Å": {"F87": "Si49 1.62", "F89": "H90 0.94", "H90": "F89 0.94", "F91": "H92 0.94", "H92": "F91 0.94"}, "hirshfeld_charges_e": {"F87": -0.12, "F89": -0.21, "H90": 0.14, "F91": -0.15, "H92": 0.16}, "gap_eV": {"r²SCAN+rVV10": 2.05, "HSE06-D3(BJ)": 2.49}, "dipole_e_Å": -0.4}, {"state": "the path's start", "is": "a minimum", "energy_eV": -0.6, "lengths_Å": {"Si49–F89": 4.76, "F91–H90": 1.7, "Si46–H92": 4.86, "F89–H90": 0.94, "F91–H92": 0.94, "Si49–Si46": 2.41}}, {"state": "saddle 1", "is": "a saddle", "energy_eV": 1.18, "lengths_Å": {"Si49–F89": 4.12, "F91–H90": 2.04, "Si46–H92": 1.92, "F89–H90": 0.93, "F91–H92": 1.13, "Si49–Si46": 2.75}, "angles_deg": {"H90–F89–Si49": 25, "Si46–Si49–F89": 115, "F89–H90–F91": 172, "H92–F91–H90": 155, "F91–H92–Si46": 167, "Si49–Si46–H92": 43}, "imaginary_wavenumber_per_cm": 856, "stiff_vibrations_per_cm": [1444, 3955], "bonded_neighbours_Å": {"Si46": "Si37 2.36, Si39 2.37, Si28 2.46, Si49 2.75", "Si49": "F87 1.58, F84 1.59, F85 1.60, F91 1.95, H92 1.89, Si46 2.75", "F89": "H90 0.93", "H90": "F89 0.93", "F91": "H92 1.13, Si49 1.95", "H92": "F91 1.13, Si49 1.89"}, "hirshfeld_charges_e": {"Si46": 0.02, "Si49": 0.5, "F89": -0.21, "H90": 0.15, "F91": -0.08, "H92": 0.06}, "gap_eV": {"r²SCAN+rVV10": 1.91, "HSE06-D3(BJ)": 2.36}, "dipole_e_Å": -0.56}, {"state": "intermediate 1", "is": "a minimum", "energy_eV": -3.11, "lengths_Å": {"Si49–F89": 2.84, "F91–H90": 2.9, "Si46–H92": 1.49, "F89–H90": 0.93, "F91–H92": 2.72, "Si49–Si46": 5.24}, "stiff_vibrations_per_cm": [2198, 3719], "bonded_neighbours_Å": {"Si46": "H92 1.49, Si28 2.34, Si39 2.34, Si37 2.34", "Si49": "F84 1.56, F87 1.56, F91 1.57, F85 1.57", "F89": "H90 0.93", "H90": "F89 0.93", "F91": "Si49 1.57", "H92": "Si46 1.49"}, "hirshfeld_charges_e": {"Si46": 0.06, "Si49": 0.66, "F89": -0.18, "H90": 0.15, "F91": -0.15, "H92": -0.07}, "gap_eV": {"r²SCAN+rVV10": 2.12, "HSE06-D3(BJ)": 2.55}, "dipole_e_Å": -0.34, "other_bonds_since_the_reactants": "Si49–F91 formed"}, {"state": "intermediate 2", "is": "a minimum", "energy_eV": -3.09, "lengths_Å": {"Si49–F89": 2.86, "F91–H90": 2.57, "Si46–H92": 1.49, "F89–H90": 0.93, "F91–H92": 2.75, "Si49–Si46": 5.28}, "other_bonds_since_the_reactants": "Si49–F91 formed"}, {"state": "saddle 2", "is": "a saddle", "energy_eV": -1.85, "lengths_Å": {"Si49–F89": 1.78, "F91–H90": 1.1, "Si46–H92": 1.49, "F89–H90": 1.24, "F91–H92": 2.78, "Si49–Si46": 5.41}, "angles_deg": {"H90–F89–Si49": 80, "Si46–Si49–F89": 73, "F89–H90–F91": 128, "H92–F91–H90": 94, "F91–H92–Si46": 128, "Si49–Si46–H92": 22}, "imaginary_wavenumber_per_cm": 571, "stiff_vibrations_per_cm": [2019, 2193], "bonded_neighbours_Å": {"Si46": "H92 1.49, Si39 2.34, Si37 2.34, Si28 2.34", "Si49": "F84 1.57, F87 1.58, F85 1.59, F89 1.78, F91 1.84", "F89": "H90 1.24, Si49 1.78", "H90": "F91 1.10, F89 1.24", "F91": "H90 1.10, Si49 1.84", "H92": "Si46 1.49"}, "hirshfeld_charges_e": {"Si46": 0.05, "Si49": 0.63, "F89": -0.13, "H90": 0.16, "F91": -0.07, "H92": -0.07}, "gap_eV": {"r²SCAN+rVV10": 2.12, "HSE06-D3(BJ)": 2.55}, "dipole_e_Å": -0.28}, {"state": "the path's end", "is": "a minimum", "energy_eV": -3.09, "lengths_Å": {"Si49–F89": 1.57, "F91–H90": 0.93, "Si46–H92": 1.49, "F89–H90": 2.5, "F91–H92": 4.68, "Si49–Si46": 5.38}, "stiff_vibrations_per_cm": [2178, 3724], "bonded_neighbours_Å": {"Si46": "H92 1.49, Si39 2.34, Si37 2.34, Si28 2.35", "Si49": "F84 1.56, F85 1.56, F87 1.57, F89 1.57", "F89": "Si49 1.57", "H90": "F91 0.93", "F91": "H90 0.93", "H92": "Si46 1.49"}, "hirshfeld_charges_e": {"Si46": 0.06, "Si49": 0.67, "F89": -0.16, "H90": 0.15, "F91": -0.18, "H92": -0.07}, "gap_eV": {"r²SCAN+rVV10": 2.12, "HSE06-D3(BJ)": 2.56}, "dipole_e_Å": -0.27}, {"state": "the surface after the step", "is": "a minimum", "lengths_Å": {"Si46–H92": 1.49}, "stiff_vibrations_per_cm": [2181], "bonded_neighbours_Å": {"Si46": "H92 1.49, Si39 2.34, Si37 2.34, Si28 2.35", "H92": "Si46 1.49"}, "hirshfeld_charges_e": {"Si46": 0.06, "H92": -0.07}, "gap_eV": {"r²SCAN+rVV10": 2.12, "HSE06-D3(BJ)": 2.55}, "band_edges_from_the_vacuum_eV": {"r²SCAN+rVV10": {"highest_filled": -5.35, "lowest_empty": -3.23}, "HSE06-D3(BJ)": {"highest_filled": -5.59, "lowest_empty": -3.03}}, "dipole_e_Å": -0.02}, {"state": "the first leaving gas", "is": "a molecule of HF", "lengths_Å": {"F91–H90": 0.92}, "stiff_vibrations_per_cm": [4051], "bonded_neighbours_Å": {"H90": "F91 0.92", "F91": "H90 0.92"}, "hirshfeld_charges_e": {"H90": 0.22, "F91": -0.22}, "homo_lumo_gap_eV": {"r²SCAN+rVV10": 9.72, "HSE06-D3(BJ)": 10.72}}, {"state": "the second leaving gas", "is": "a molecule of SiF₄", "lengths_Å": {"Si49–F89": 1.56}, "bonded_neighbours_Å": {"Si49": "F87 1.56, F85 1.56, F84 1.56, F89 1.56", "F89": "Si49 1.56"}, "hirshfeld_charges_e": {"Si49": 0.7, "F89": -0.17}, "homo_lumo_gap_eV": {"r²SCAN+rVV10": 10.5, "HSE06-D3(BJ)": 11.51}}]}, "structures": {"about": "Positions in Å of the reacting groups and the atoms that hold them, with the vacuum along +z. The minima and saddles are r²SCAN+rVV10's. The slab is periodic in its plane, so two bonded atoms may be printed a cell apart.", "the path's start": "Si28 5.76 4.06 11.22; Si37 3.81 1.28 13.00; Si39 7.74 1.27 12.99; Si46 5.78 2.57 13.16; Si49 5.87 2.86 15.56; F84 5.64 1.42 16.27; F85 4.85 3.71 16.44; F87 7.31 3.16 16.17; F89 9.57 1.08 17.98; H90 8.67 1.03 18.23; F91 7.00 0.90 18.51; H92 6.50 1.06 17.73", "saddle 1": "Si28 5.76 4.04 11.22; Si37 3.79 1.26 13.07; Si39 7.73 1.27 13.00; Si46 5.76 2.56 13.18; Si49 5.42 2.85 15.90; F84 5.73 1.47 16.62; F85 3.84 2.73 15.78; F87 5.54 4.00 16.98; F89 8.79 2.02 18.13; H90 8.33 2.24 17.36; F91 7.36 2.97 15.72; H92 6.88 2.90 14.70", "saddle 2": "Si28 5.76 4.08 11.04; Si37 3.84 1.34 12.95; Si39 7.70 1.34 12.94; Si46 5.76 2.67 12.91; Si49 5.63 3.85 18.18; F84 5.70 3.03 19.52; F85 4.07 3.94 17.89; F87 5.93 5.39 18.31; F89 7.34 3.56 17.76; H90 6.78 2.82 16.95; F91 5.71 2.66 16.79; H92 5.77 3.51 14.14", "the path's end": "Si28 5.76 4.08 11.05; Si37 3.83 1.33 12.95; Si39 7.69 1.34 12.94; Si46 5.76 2.67 12.92; Si49 5.74 3.58 18.23; F84 5.82 3.01 19.67; F85 4.45 3.10 17.50; F87 5.71 5.15 18.31; F89 7.02 3.18 17.41; H90 6.64 0.71 17.25; F91 5.99 0.70 17.91; H92 5.77 3.49 14.17"}, "run_times": ["search for the lowest product with the learned potential PET-MAD and D3(BJ), 4 runs (86 to 92 atoms): 166 to 248 s each on 16 vCPUs (AMD EPYC).", "relaxations with the learned potential PET-MAD and D3(BJ) (88 atoms): 217 s on 8 vCPUs (AMD EPYC).", "search for the step's paths with the learned potential PET-MAD and D3(BJ) (92 atoms): 3,208 s on 16 vCPUs (AMD EPYC).", "starts for a second search with the learned potential PET-MAD and D3(BJ) (92 atoms): 394 s on 8 vCPUs (AMD EPYC).", "searches for saddles and their ends with a learned potential, and not DFT (92 atoms): 58 s on one shared H100.", "first guesses at the step's saddles with the learned potential PET-MAD and D3(BJ) (90 atoms): 231 s on 16 vCPUs (Intel Xeon).", "relaxations with a learned potential, and not DFT (85 atoms): 5 s on one shared H100.", "checks of the proposed structures with the learned potential PET-MAD and D3(BJ) (90 atoms): 26 s on 8 vCPUs (Intel Xeon).", "single points of a molecule or a capped cluster in HSE06-D3(BJ), ωB97M-V, r²SCAN+rVV10, in a triple-zeta basis, in PySCF, 10 runs (2 to 21 atoms): 8 to 207 s each on 8 vCPUs (AMD EPYC, Intel Xeon).", "CCSD(T) of a molecule or a capped cluster in a triple-zeta basis, with MP2 in a quadruple-zeta one, in PySCF, 6 runs (17 to 21 atoms): 464 to 2,276 s each on 16 vCPUs (AMD EPYC, Intel Xeon).", "CCSD(T) of a molecule or a capped cluster in a triple-zeta basis, with MP2 in a quadruple-zeta one, in PySCF, 4 runs (2 to 14 atoms): 6 to 59 s each on 8 vCPUs (AMD EPYC, Intel Xeon)."]}